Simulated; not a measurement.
{"material": "amorphous SiO₂/largely crystalline HfO₂ with an oxide layer of 75% Ba and 25% W", "family": "dipole layers between amorphous silica and largely crystalline hafnia", "design": {"dopant": "W", "codopant": "Ba", "share": 75}, "added_cations_1e14_per_cm2": {"Ba": 5.44, "W": 1.81}, "method": "Learned potentials made this structure. NEP89 quenched the two films, and PET-MAD relaxed them, and then, with every mass set to 25 u, melted the middle of the stack at 5000 K, held it at 3200 K for 4.5 ps, cooled it to 1400 K in 9 ps and then to 100 K, and relaxed it. r²SCAN at 500 eV (PAW, Γ point, dipole correction) then relaxed it for up to 12 steps, towards 0.12 eV/Å. Atoms tagged 0 stayed where the potentials put them, and those tagged 2 moved as one body. The undoped stacks' and crystalline oxides' values were calculated beforehand in the DFT code, with the same PAW files. A threshold shift is the vacuum step of a blank, which is the same stack with a layer of HfO₂, less this stack's.", "check_against_measurements": "This method missed its check: for six elements, differences between mean shifts were 0.32 V off, where 0.25 was allowed and predicting no change gives 0.44. That supports a large change's direction, and not its size. The other quantities are unchecked. No measured shift was compared for Ba. No measured shift was compared for W.", "limits": "There is no silicon channel, gate metal or fixed charge, and the layer was put at the interface by hand. The potentials have no explicit long-range electrostatics. PET-MAD's energies favour large dipoles more than r²SCAN's do, so it probably exaggerates differences between layers. The slab's free faces can set its gap. The melt's height is fixed by an assumed volume for each oxide, which the added thickness mostly repeats.", "note": "This is one small glass. Its step scatters from glass to glass by 0.6 to 1.2 V, depending on the layer, so only the mean of many is a prediction. A state's shares are as the DFT code divides it among the atoms, and another division would give other shares.", "zero_of_the_shifts": "The blank only adds HfO₂ to HfO₂, which should shift nothing, yet its vacuum step lies 0.26 ± 0.05 V from that of the stack with no layer, for an unknown cause. So the zero of these shifts is unsure by about that much, and those from the blank were mostly more negative than the measured ones.", "threshold_shift_of_all_cells_V": {"mean": -1.109, "standard_error": 0.077, "cells": 126, "mean_from_the_stack_with_no_layer": -0.844}, "r2SCAN": {"vacuum_step_hafnia_less_silica_eV": -0.457, "slab_gap_eV": 3.722, "highest_filled_state_shares": {"O": 0.94, "Si": 0.02, "Hf": 0.01, "Ba": 0.02, "W": 0.0}, "lowest_empty_state_shares": {"O": 0.39, "Si": 0.0, "Hf": 0.04, "Ba": 0.03, "W": 0.55}, "threshold_shift_V": -0.549, "largest_force_left_eV_per_angstrom": 0.069, "dopants": {"Ba": {"effective_coordination_number": 5.45, "oxygen_bond_angstrom": 2.698, "share_of_its_oxygens_on_Si": 0.52, "share_of_its_oxygens_on_Hf": 0.48}, "W": {"effective_coordination_number": 4.46, "oxygen_bond_angstrom": 1.853, "share_of_its_oxygens_on_Si": 0.0, "share_of_its_oxygens_on_Hf": 0.6}}, "Si_O_Si_bridges": 43, "oxygens_on_one_Si": 10, "O_O_bonds": 0}, "structure_from_the_learned_potentials": {"cell_angstrom": [10.5, 10.5, 30.0], "elements": "O Si O Si O O O O O O Si O Si O O O O Si O Si O O O Si O O Si O O O O Si Si Si O O Si O Si O O O O O O O Si Si Si O Si O Si Si O Si O O O O Si O Si Si O O O O O O Si O O Hf O O Hf Hf Hf Hf O Hf O O Hf O Hf Hf Hf Hf O Hf O O O Hf O O Hf Hf O O O O O O O O O O O Hf Hf O O O O O Hf O Hf Hf O Hf Hf O O O Hf O O O O O O O Hf O O O O O O O O O Ba O W W O O O O O Ba Ba O O Ba O O Ba Ba", "tags": "01110011101001001010010001100110000011100011000111010000011110111111101121121222211212222111122112211222212212121121222121121112222112111112121111111111111111111111", "positions_angstrom": [[3.092, 1.121, 7.699], [0.482, 7.712, 12.018], [4.073, 2.521, 11.336], [6.712, 10.453, 10.797], [2.183, 6.984, 5.908], [3.866, 6.94, 7.948], [1.869, 2.29, 9.625], [10.358, 7.612, 10.495], [2.062, 1.033, 11.918], [9.058, 6.115, 8.617], [1.416, 10.241, 11.13], [5.565, 9.463, 7.541], [1.804, 0.98, 8.665], [0.359, 5.096, 10.119], [3.583, 2.873, 5.885], [0.832, 9.074, 6.546], [9.011, 2.251, 10.733], [8.568, 6.41, 7.107], [2.04, 10.19, 9.634], [7.041, 9.083, 8.102], [3.903, 4.361, 8.182], [1.663, 8.886, 11.968], [1.005, 6.893, 8.22], [4.42, 4.039, 6.668], [9.868, 6.897, 6.217], [5.411, 4.495, 12.161], [5.584, 0.415, 13.544], [9.535, 0.22, 5.538], [8.294, 2.97, 8.168], [9.756, 1.288, 13.227], [5.514, 10.184, 11.951], [8.001, 0.454, 6.071], [0.483, 0.132, 6.273], [3.167, 1.306, 6.094], [6.786, 10.088, 5.333], [8.024, 4.979, 6.484], [0.489, 5.233, 15.862], [5.344, 5.89, 9.864], [6.327, 5.155, 10.958], [7.524, 7.674, 7.349], [7.779, 2.079, 5.892], [0.487, 0.898, 7.72], [6.863, 9.195, 9.736], [1.589, 4.776, 16.957], [7.997, 10.326, 7.6], [5.934, 3.531, 6.875], [3.774, 6.914, 6.304], [7.792, 2.601, 9.71], [2.503, 2.391, 11.103], [10.364, 0.052, 10.933], [7.532, 3.424, 6.816], [0.699, 4.711, 14.383], [3.947, 5.738, 9.055], [5.308, 9.598, 5.944], [4.627, 8.132, 5.592], [0.841, 7.464, 6.696], [4.285, 0.281, 5.526], [6.725, 1.341, 9.903], [7.987, 0.018, 11.781], [7.143, 6.288, 11.702], [9.298, 0.982, 11.745], [4.343, 5.45, 5.84], [10.428, 6.464, 9.36], [4.772, 3.107, 12.742], [7.112, 3.963, 10.226], [1.363, 6.328, 12.229], [4.836, 8.076, 15.277], [2.88, 5.7, 10.263], [6.647, 10.13, 14.464], [1.712, 0.873, 5.462], [1.614, 5.176, 11.128], [5.908, 1.979, 13.137], [3.817, 3.1, 22.66], [6.645, 1.199, 19.142], [1.78, 0.188, 18.98], [9.018, 8.346, 24.615], [8.838, 6.252, 17.155], [10.314, 3.095, 24.243], [2.403, 8.348, 23.142], [5.066, 3.096, 24.244], [6.538, 10.096, 22.852], [5.121, 9.927, 16.349], [3.043, 8.433, 20.736], [9.067, 6.594, 22.657], [9.318, 10.092, 20.593], [9.017, 1.348, 24.614], [10.314, 6.595, 24.242], [10.316, 10.094, 24.244], [7.651, 1.345, 23.139], [1.234, 4.806, 19.059], [0.096, 6.85, 16.032], [3.587, 3.029, 20.553], [3.847, 9.782, 17.862], [9.066, 10.094, 22.657], [3.768, 8.348, 24.618], [6.638, 5.08, 19.36], [7.926, 8.344, 21.051], [3.768, 4.852, 24.619], [2.402, 4.848, 23.143], [3.737, 6.499, 20.501], [5.961, 5.776, 14.606], [0.959, 4.846, 24.665], [3.768, 1.349, 24.617], [9.018, 4.847, 24.615], [1.289, 6.597, 22.854], [10.292, 1.321, 20.22], [9.068, 3.096, 22.656], [6.211, 8.345, 24.663], [10.3, 3.151, 18.606], [6.54, 3.095, 22.854], [1.806, 1.887, 16.79], [5.066, 10.095, 24.244], [6.735, 8.486, 19.326], [2.566, 6.327, 18.969], [6.21, 1.345, 24.665], [7.841, 4.931, 20.977], [1.289, 3.096, 22.855], [1.289, 10.098, 22.855], [7.652, 4.845, 23.139], [7.84, 1.345, 21.002], [2.401, 1.347, 23.143], [9.432, 6.692, 20.523], [10.142, 0.494, 17.353], [7.651, 8.346, 23.14], [3.591, 10.272, 19.997], [2.532, 4.837, 21.041], [2.318, 3.063, 19.035], [3.817, 10.097, 22.659], [5.065, 6.595, 24.243], [6.538, 6.595, 22.852], [3.818, 6.598, 22.659], [8.007, 6.778, 19.05], [5.612, 9.964, 20.008], [0.96, 8.346, 24.667], [10.424, 8.447, 20.335], [4.77, 1.76, 19.544], [9.142, 3.062, 20.428], [4.503, 5.957, 16.958], [6.906, 5.384, 17.341], [0.96, 1.345, 24.667], [4.859, 4.531, 19.972], [6.21, 4.844, 24.665], [5.572, 6.917, 19.851], [2.73, 1.271, 21.102], [4.284, 0.29, 14.542], [6.251, 8.384, 17.341], [4.011, 3.45, 16.61], [9.893, 7.914, 13.129], [5.84, 6.726, 16.103], [0.783, 1.524, 18.213], [8.06, 10.074, 19.007], [6.163, 0.898, 17.225], [10.349, 4.781, 20.642], [9.471, 4.62, 16.291], [7.474, 3.128, 19.13], [1.529, 8.292, 17.842], [9.002, 9.618, 14.857], [10.35, 6.319, 18.633], [1.803, 3.706, 11.774], [1.355, 2.317, 14.279], [7.849, 7.217, 15.716], [3.793, 3.333, 13.966], [4.927, 7.408, 12.755], [8.685, 5.57, 13.618]]}, "structure_after_r2SCAN": {"cell_angstrom": [10.5, 10.5, 30.0], "elements": "O Si O Si O O O O O O Si O Si O O O O Si O Si O O O Si O O Si O O O O Si Si Si O O Si O Si O O O O O O O Si Si Si O Si O Si Si O Si O O O O Si O Si Si O O O O O O Si O O Hf O O Hf Hf Hf Hf O Hf O O Hf O Hf Hf Hf Hf O Hf O O O Hf O O Hf Hf O O O O O O O O O O O Hf Hf O O O O O Hf O Hf Hf O Hf Hf O O O Hf O O O O O O O Hf O O O O O O O O O Ba O W W O O O O O Ba Ba O O Ba O O Ba Ba", "tags": "01110011101001001010010001100110000011100011000111010000011110111111101121121222211212222111122112211222212212121121222121121112222112111112121111111111111111111111", "positions_angstrom": [[3.092, 1.121, 7.699], [0.527, 7.8, 11.978], [4.115, 2.643, 11.222], [6.777, 10.488, 10.757], [2.183, 6.984, 5.908], [3.866, 6.94, 7.948], [1.859, 2.302, 9.605], [10.38, 7.671, 10.464], [2.176, 1.081, 11.888], [9.058, 6.115, 8.617], [1.499, 10.303, 11.113], [5.565, 9.463, 7.541], [1.804, 0.98, 8.665], [0.359, 5.139, 10.144], [3.583, 2.873, 5.885], [0.832, 9.074, 6.546], [9.05, 2.3, 10.712], [8.568, 6.41, 7.107], [2.112, 10.198, 9.615], [7.041, 9.083, 8.102], [3.903, 4.361, 8.182], [1.729, 8.945, 11.94], [1.005, 6.893, 8.22], [4.42, 4.039, 6.668], [9.868, 6.897, 6.217], [5.44, 4.622, 12.084], [5.683, 0.557, 13.448], [9.535, 0.22, 5.538], [8.294, 2.97, 8.168], [9.845, 1.321, 13.172], [5.582, 10.27, 11.9], [8.001, 0.454, 6.071], [0.483, 0.132, 6.273], [3.167, 1.306, 6.094], [6.786, 10.088, 5.333], [8.024, 4.979, 6.484], [0.653, 5.341, 15.644], [5.374, 5.924, 9.786], [6.38, 5.23, 10.879], [7.524, 7.674, 7.349], [7.779, 2.079, 5.892], [0.487, 0.898, 7.72], [6.876, 9.203, 9.726], [1.774, 4.875, 16.714], [7.997, 10.326, 7.6], [5.934, 3.531, 6.875], [3.774, 6.914, 6.304], [7.819, 2.631, 9.708], [2.544, 2.452, 11.058], [10.458, 0.132, 10.87], [7.532, 3.424, 6.816], [0.791, 4.783, 14.17], [3.947, 5.738, 9.055], [5.308, 9.598, 5.944], [4.627, 8.132, 5.592], [0.841, 7.464, 6.696], [4.285, 0.281, 5.526], [6.767, 1.366, 9.862], [8.078, 0.04, 11.699], [7.213, 6.384, 11.555], [9.371, 1.023, 11.697], [4.343, 5.45, 5.84], [10.423, 6.491, 9.364], [4.822, 3.217, 12.631], [7.137, 3.995, 10.198], [1.402, 6.419, 12.189], [5.031, 8.25, 15.075], [2.9, 5.718, 10.266], [6.794, 10.348, 14.362], [1.712, 0.873, 5.462], [1.627, 5.222, 11.141], [5.988, 2.109, 12.985], [4.094, 3.262, 22.428], [6.877, 1.361, 18.938], [1.989, 0.292, 18.827], [9.294, 8.508, 24.382], [9.052, 6.415, 16.945], [10.591, 3.257, 24.01], [2.68, 8.51, 22.909], [5.343, 3.258, 24.012], [6.815, 10.258, 22.62], [5.316, 10.09, 16.2], [3.279, 8.573, 20.538], [9.343, 6.757, 22.424], [9.564, 10.248, 20.36], [9.294, 1.51, 24.382], [10.591, 6.757, 24.01], [10.592, 10.257, 24.011], [7.928, 1.508, 22.906], [1.461, 4.955, 18.822], [0.29, 6.961, 15.807], [3.828, 3.19, 20.329], [4.07, 9.901, 17.719], [9.343, 10.256, 22.425], [4.045, 8.51, 24.386], [6.866, 5.247, 19.134], [8.182, 8.512, 20.818], [4.045, 5.014, 24.386], [2.679, 5.011, 22.91], [3.966, 6.652, 20.258], [6.13, 5.937, 14.407], [1.235, 5.008, 24.432], [4.045, 1.511, 24.385], [9.294, 5.009, 24.383], [1.566, 6.76, 22.621], [10.541, 1.478, 20.012], [9.345, 3.258, 22.424], [6.488, 8.507, 24.43], [10.529, 3.278, 18.38], [6.816, 3.257, 22.621], [2.134, 1.965, 16.656], [5.342, 10.257, 24.011], [6.97, 8.65, 19.122], [2.788, 6.48, 18.731], [6.487, 1.507, 24.433], [8.088, 5.102, 20.743], [1.565, 3.258, 22.623], [1.566, 10.26, 22.622], [7.929, 5.008, 22.907], [8.097, 1.502, 20.766], [2.678, 1.509, 22.911], [9.67, 6.844, 20.296], [10.408, 0.651, 17.134], [7.928, 8.508, 22.907], [3.83, 10.417, 19.822], [2.785, 4.995, 20.808], [2.533, 3.204, 18.833], [4.094, 10.259, 22.427], [5.342, 6.757, 24.01], [6.815, 6.757, 22.62], [4.094, 6.761, 22.426], [8.235, 6.944, 18.826], [5.86, 10.125, 19.82], [1.236, 8.508, 24.434], [10.66, 8.605, 20.082], [5.006, 1.919, 19.324], [9.38, 3.228, 20.194], [4.704, 6.139, 16.764], [7.113, 5.546, 17.12], [1.236, 1.507, 24.434], [5.066, 4.688, 19.65], [6.487, 5.007, 24.432], [5.813, 7.078, 19.655], [2.98, 1.439, 20.878], [4.394, 0.439, 14.444], [6.466, 8.555, 17.136], [4.264, 3.579, 16.497], [9.942, 8.051, 13.074], [6.033, 6.905, 15.899], [1.046, 1.655, 18.044], [8.292, 10.232, 18.77], [6.355, 1.073, 17.033], [10.597, 4.935, 20.413], [9.64, 4.756, 16.119], [7.698, 3.294, 18.915], [1.751, 8.443, 17.616], [9.132, 9.778, 14.848], [10.577, 6.468, 18.406], [1.825, 3.741, 11.746], [1.436, 2.388, 14.25], [8.03, 7.37, 15.512], [3.857, 3.42, 13.863], [4.968, 7.499, 12.596], [8.768, 5.696, 13.484]]}, "run_times": ["melt and quench of 2 cells with the learned potential PET-MAD, 64 runs (164 atoms): 1,806 to 5,911 s each on 4 vCPUs (AMD EPYC, Intel Xeon).", "r²SCAN relaxation, 127 runs (164 atoms): 127 to 850 s each on 16 vCPUs (AMD EPYC, Intel Xeon).", "HSE06 single point, 4 runs (164 atoms): 457 to 719 s each on 16 vCPUs (AMD EPYC)."]}